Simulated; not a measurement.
{"formula": "CrTa3(PO4)6", "space_group": "R3", "property": "infrared spectrum", "method": {"name": "r²SCAN+U (U = 1 eV on Cr), from the harmonic vibrations at Γ and the Born charges, with those charges from Berry phases, and with the electronic permittivity in HSE06", "program": "dft", "known_error": "In our tests of r²SCAN on 200 measured infrared and Raman lines of 41 crystals, half of the frequencies were within 1.6% and nine in ten within 7%, soft ones worst, but no intensity was compared with a measurement; none of those tests was on a magnet."}, "notes": ["In our tests HSE06's electronic permittivity was 5% below the measured one in MnO, and 7 to 25% below PBEsol+U's in four oxides.", "By symmetry, the optical modes are 33A + 33E, seen in both Raman and infrared spectra.", "Only a few kinds of bond are examined in naming a mode's motion, so it may also stretch others.", "The lines are at their harmonic, transverse frequencies. Stability away from Γ wasn't calculated. Intensities are areas, averaged over directions and for a mole of the formula as it's written. A relative one has the largest as 100. Brackets give the direction of the field that is absorbed. Only the main shares of the kinetic energy are given.", "The values leave out spin–orbit coupling.", "The remaining notes are on the crystal's structure and ground state.", "In our tests on oxides, the gap in r²SCAN with a U missed measured ones by 0.5 eV on average, and was about as often too wide as too narrow.", "r²SCAN+U can choose the wrong magnetic order, or give one to a crystal that really has none."], "caution": "The crystal's structure or ground state is in some doubt; see the notes after the results.", "values": {"infrared_active_lines": 66, "strongest_line_cm-1": 938, "its_intensity_km_per_mol": 14083, "total_intensity_km_per_mol": 47707, "highest_polar_longitudinal_frequency_cm-1": 1306, "lines": [{"frequency_cm-1": 55, "symmetry": "E (⊥ c)", "relative_intensity": 0, "raman_active": true, "kinetic_energy": "O 85%", "motion": "turns PO₄ groups"}, {"frequency_cm-1": 89, "symmetry": "A (∥ c)", "relative_intensity": 0, "raman_active": true, "kinetic_energy": "O 92%", "motion": "turns PO₄ groups"}, {"frequency_cm-1": 113, "symmetry": "A (∥ c)", "relative_intensity": 0, "raman_active": true, "kinetic_energy": "Ta 68%, O 24%"}, {"frequency_cm-1": 115, "symmetry": "E (⊥ c)", "relative_intensity": 0, "raman_active": true, "kinetic_energy": "O 69%, Ta 21%"}, {"frequency_cm-1": 126, "symmetry": "E (⊥ c)", "relative_intensity": 0, "raman_active": true, "kinetic_energy": "O 48%, Ta 41%"}, {"frequency_cm-1": 134, "symmetry": "A (∥ c)", "relative_intensity": 0, "raman_active": true, "kinetic_energy": "O 49%, Ta 36%"}, {"frequency_cm-1": 136, "symmetry": "E (⊥ c)", "relative_intensity": 0, "raman_active": true, "kinetic_energy": "O 56%, Ta 33%"}, {"frequency_cm-1": 150, "symmetry": "E (⊥ c)", "relative_intensity": 0, "raman_active": true, "kinetic_energy": "O 54%, Ta 25%, P 19%"}, {"frequency_cm-1": 152, "symmetry": "A (∥ c)", "relative_intensity": 0, "raman_active": true, "kinetic_energy": "O 71%"}, {"frequency_cm-1": 159, "symmetry": "A (∥ c)", "relative_intensity": 0, "raman_active": true, "kinetic_energy": "O 63%, P 21%, Ta 16%", "motion": "shifts PO₄ groups"}, {"frequency_cm-1": 176, "symmetry": "A (∥ c)", "relative_intensity": 0, "raman_active": true, "kinetic_energy": "O 76%, P 16%"}, {"frequency_cm-1": 177, "symmetry": "E (⊥ c)", "relative_intensity": 2, "raman_active": true, "kinetic_energy": "O 48%, Ta 23%, P 17%"}, {"frequency_cm-1": 196, "symmetry": "A (∥ c)", "relative_intensity": 0, "raman_active": true, "kinetic_energy": "O 94%", "motion": "turns PO₄ groups"}, {"frequency_cm-1": 207, "symmetry": "E (⊥ c)", "relative_intensity": 0, "raman_active": true, "kinetic_energy": "O 80%"}, {"frequency_cm-1": 215, "symmetry": "A (∥ c)", "relative_intensity": 0, "raman_active": true, "kinetic_energy": "O 76%"}, {"frequency_cm-1": 228, "symmetry": "E (⊥ c)", "relative_intensity": 4, "raman_active": true, "kinetic_energy": "O 83%", "motion": "turns PO₄ groups"}, {"frequency_cm-1": 236, "symmetry": "A (∥ c)", "relative_intensity": 3, "raman_active": true, "kinetic_energy": "O 59%, Ta 36%"}, {"frequency_cm-1": 245, "symmetry": "E (⊥ c)", "relative_intensity": 0, "raman_active": true, "kinetic_energy": "O 66%, Ta 26%"}, {"frequency_cm-1": 262, "symmetry": "A (∥ c)", "relative_intensity": 3, "raman_active": true, "kinetic_energy": "O 75%, Ta 16%"}, {"frequency_cm-1": 267, "symmetry": "E (⊥ c)", "relative_intensity": 6, "raman_active": true, "kinetic_energy": "O 86%", "motion": "turns PO₄ groups"}, {"frequency_cm-1": 276, "symmetry": "A (∥ c)", "relative_intensity": 3, "raman_active": true, "kinetic_energy": "O 68%, Cr 17%"}, {"frequency_cm-1": 289, "symmetry": "E (⊥ c)", "relative_intensity": 3, "raman_active": true, "kinetic_energy": "O 64%, Ta 19%"}, {"frequency_cm-1": 308, "symmetry": "A (∥ c)", "relative_intensity": 0, "raman_active": true, "kinetic_energy": "O 80%", "motion": "shifts PO₄ groups"}, {"frequency_cm-1": 309, "symmetry": "E (⊥ c)", "relative_intensity": 5, "raman_active": true, "kinetic_energy": "O 85%", "motion": "shifts PO₄ groups"}, {"frequency_cm-1": 317, "symmetry": "A (∥ c)", "relative_intensity": 3, "raman_active": true, "kinetic_energy": "O 84%"}, {"frequency_cm-1": 318, "symmetry": "E (⊥ c)", "relative_intensity": 4, "raman_active": true, "kinetic_energy": "O 88%"}, {"frequency_cm-1": 338, "symmetry": "E (⊥ c)", "relative_intensity": 21, "raman_active": true, "kinetic_energy": "O 74%, Cr 17%"}, {"frequency_cm-1": 352, "symmetry": "A (∥ c)", "relative_intensity": 10, "raman_active": true, "kinetic_energy": "O 69%, Cr 26%"}, {"frequency_cm-1": 368, "symmetry": "E (⊥ c)", "relative_intensity": 2, "raman_active": true, "kinetic_energy": "O 75%"}, {"frequency_cm-1": 379, "symmetry": "E (⊥ c)", "relative_intensity": 4, "raman_active": true, "kinetic_energy": "O 97%", "motion": "bends PO₄ groups"}, {"frequency_cm-1": 380, "symmetry": "A (∥ c)", "relative_intensity": 0, "raman_active": true, "kinetic_energy": "O 84%", "motion": "shifts PO₄ groups"}, {"frequency_cm-1": 410, "symmetry": "E (⊥ c)", "relative_intensity": 0, "raman_active": true, "kinetic_energy": "O 96%", "motion": "bends PO₄ groups"}, {"frequency_cm-1": 424, "symmetry": "A (∥ c)", "relative_intensity": 0, "raman_active": true, "kinetic_energy": "O 97%", "motion": "bends PO₄ groups"}, {"frequency_cm-1": 425, "symmetry": "E (⊥ c)", "relative_intensity": 0, "raman_active": true, "kinetic_energy": "O 93%", "motion": "bends PO₄ groups"}, {"frequency_cm-1": 438, "symmetry": "A (∥ c)", "relative_intensity": 0, "raman_active": true, "kinetic_energy": "O 92%", "motion": "bends PO₄ groups"}, {"frequency_cm-1": 446, "symmetry": "E (⊥ c)", "relative_intensity": 0, "raman_active": true, "kinetic_energy": "O 93%", "motion": "bends PO₄ groups"}, {"frequency_cm-1": 448, "symmetry": "A (∥ c)", "relative_intensity": 0, "raman_active": true, "kinetic_energy": "O 87%", "motion": "bends PO₄ groups"}, {"frequency_cm-1": 455, "symmetry": "A (∥ c)", "relative_intensity": 0, "raman_active": true, "kinetic_energy": "O 95%", "motion": "bends PO₄ groups"}, {"frequency_cm-1": 545, "symmetry": "E (⊥ c)", "relative_intensity": 0, "raman_active": true, "kinetic_energy": "O 55%, P 43%", "motion": "bends PO₄ groups"}, {"frequency_cm-1": 553, "symmetry": "A (∥ c)", "relative_intensity": 0, "raman_active": true, "kinetic_energy": "O 51%, P 42%", "motion": "bends PO₄ groups"}, {"frequency_cm-1": 564, "symmetry": "E (⊥ c)", "relative_intensity": 0, "raman_active": true, "kinetic_energy": "P 50%, O 48%", "motion": "bends PO₄ groups"}, {"frequency_cm-1": 567, "symmetry": "A (∥ c)", "relative_intensity": 0, "raman_active": true, "kinetic_energy": "O 56%, P 43%", "motion": "bends PO₄ groups"}, {"frequency_cm-1": 576, "symmetry": "E (⊥ c)", "relative_intensity": 1, "raman_active": true, "kinetic_energy": "O 54%, P 41%", "motion": "bends PO₄ groups"}, {"frequency_cm-1": 589, "symmetry": "E (⊥ c)", "relative_intensity": 0, "raman_active": true, "kinetic_energy": "O 55%, P 38%", "motion": "bends PO₄ groups"}, {"frequency_cm-1": 590, "symmetry": "A (∥ c)", "relative_intensity": 0, "raman_active": true, "kinetic_energy": "O 52%, P 48%", "motion": "bends PO₄ groups"}, {"frequency_cm-1": 595, "symmetry": "A (∥ c)", "relative_intensity": 0, "raman_active": true, "kinetic_energy": "O 56%, P 37%", "motion": "bends PO₄ groups"}, {"frequency_cm-1": 636, "symmetry": "A (∥ c)", "relative_intensity": 4, "raman_active": true, "kinetic_energy": "O 55%, P 45%", "motion": "bends PO₄ groups"}, {"frequency_cm-1": 638, "symmetry": "E (⊥ c)", "relative_intensity": 0, "raman_active": true, "kinetic_energy": "O 58%, P 40%", "motion": "bends PO₄ groups"}, {"frequency_cm-1": 659, "symmetry": "E (⊥ c)", "relative_intensity": 0, "raman_active": true, "kinetic_energy": "O 62%, P 33%", "motion": "bends PO₄ groups"}, {"frequency_cm-1": 665, "symmetry": "A (∥ c)", "relative_intensity": 0, "raman_active": true, "kinetic_energy": "O 63%, P 31%", "motion": "bends PO₄ groups"}, {"frequency_cm-1": 938, "symmetry": "E (⊥ c)", "relative_intensity": 100, "raman_active": true, "kinetic_energy": "O 66%, P 34%", "motion": "stretches P–O antisymmetrically"}, {"frequency_cm-1": 945, "symmetry": "A (∥ c)", "relative_intensity": 53, "raman_active": true, "kinetic_energy": "O 66%, P 34%", "motion": "stretches P–O antisymmetrically"}, {"frequency_cm-1": 951, "symmetry": "E (⊥ c)", "relative_intensity": 16, "raman_active": true, "kinetic_energy": "O 70%, P 30%", "motion": "stretches P–O antisymmetrically"}, {"frequency_cm-1": 962, "symmetry": "A (∥ c)", "relative_intensity": 1, "raman_active": true, "kinetic_energy": "O 66%, P 34%", "motion": "stretches P–O antisymmetrically"}, {"frequency_cm-1": 969, "symmetry": "E (⊥ c)", "relative_intensity": 7, "raman_active": true, "kinetic_energy": "O 69%, P 31%", "motion": "stretches P–O antisymmetrically"}, {"frequency_cm-1": 980, "symmetry": "E (⊥ c)", "relative_intensity": 15, "raman_active": true, "kinetic_energy": "O 70%, P 30%", "motion": "stretches P–O antisymmetrically"}, {"frequency_cm-1": 1069, "symmetry": "E (⊥ c)", "relative_intensity": 3, "raman_active": true, "kinetic_energy": "O 92%", "motion": "stretches P–O"}, {"frequency_cm-1": 1071, "symmetry": "A (∥ c)", "relative_intensity": 8, "raman_active": true, "kinetic_energy": "O 92%", "motion": "stretches P–O"}, {"frequency_cm-1": 1079, "symmetry": "E (⊥ c)", "relative_intensity": 5, "raman_active": true, "kinetic_energy": "O 94%", "motion": "stretches P–O"}, {"frequency_cm-1": 1128, "symmetry": "A (∥ c)", "relative_intensity": 0, "raman_active": true, "kinetic_energy": "O 99%", "motion": "stretches P–O symmetrically"}, {"frequency_cm-1": 1163, "symmetry": "E (⊥ c)", "relative_intensity": 12, "raman_active": true, "kinetic_energy": "O 67%, P 33%", "motion": "stretches P–O antisymmetrically"}, {"frequency_cm-1": 1170, "symmetry": "A (∥ c)", "relative_intensity": 13, "raman_active": true, "kinetic_energy": "O 67%, P 33%", "motion": "stretches P–O antisymmetrically"}, {"frequency_cm-1": 1182, "symmetry": "E (⊥ c)", "relative_intensity": 19, "raman_active": true, "kinetic_energy": "O 66%, P 34%", "motion": "stretches P–O antisymmetrically"}, {"frequency_cm-1": 1219, "symmetry": "A (∥ c)", "relative_intensity": 0, "raman_active": true, "kinetic_energy": "O 73%, P 27%", "motion": "stretches P–O antisymmetrically"}, {"frequency_cm-1": 1225, "symmetry": "A (∥ c)", "relative_intensity": 2, "raman_active": true, "kinetic_energy": "O 74%, P 26%", "motion": "stretches P–O antisymmetrically"}, {"frequency_cm-1": 1302, "symmetry": "A (∥ c)", "relative_intensity": 0, "raman_active": true, "kinetic_energy": "O 64%, P 36%", "motion": "stretches P–O antisymmetrically"}]}, "structure": {"cell": {"a": 8.597, "c": 22.245}, "sites": [["Cr", "3a", 0, 0, 0.0007], ["Ta", "3a", 0, 0, 0.2158], ["Ta", "3a", 0, 0, 0.4986], ["Ta", "3a", 0, 0, 0.7132], ["P", "9b", 0.0041, 0.2795, 0.104], ["P", "9b", 0.0078, 0.7176, 0.6073], ["O", "9b", 0.0115, 0.8194, 0.2649], ["O", "9b", 0.0155, 0.8235, 0.5504], ["O", "9b", 0.0492, 0.2107, 0.7608], ["O", "9b", 0.0576, 0.2098, 0.0511], ["O", "9b", 0.1525, 0.4749, 0.1158], ["O", "9b", 0.1608, 0.4725, 0.8289], ["O", "9b", 0.1818, 0.7223, 0.6156], ["O", "9b", 0.1749, 0.7113, 0.3272]], "relaxed_in": "r²SCAN+U (U = 1 eV on Cr)", "starting_structure": "a guess, made by putting other elements into another crystal's structure, and relaxing or resizing it with learned potentials"}, "ground_state": {"method": "r²SCAN+U", "program": "dft", "energy_above_hull_meV_per_atom": 0, "magnetic_order": "ferromagnetic", "kind_of_order_is_decided_in_this_method": false}, "notes_on_the_results": {"notes": ["The Born charges, as means over directions and each element's atoms, are 3.79 for Cr, 6.87 for Ta, 4.63 for P and −2.17 for O. A line's dipole needn't follow from the mean Born charges, since their principal values run from 3.41 to 5.57 for P and from −5.08 to −0.93 for O.", "The remaining notes are on the crystal's structure and ground state.", "The magnetic order is undecided, since the lowest states are too close to rank with confidence. The spins lie 8.6 Å or more apart and hardly couple, so they would be paramagnetic at all but the lowest temperatures."]}, "run_times": {"this_property": ["r²SCAN+U finite-difference Γ-point phonons with their ground state (34 atoms, 25 k-points, spin-polarised): 17 min on 16 vCPUs (Intel Xeon).", "r²SCAN+U single point with Berry-phase polarisation, 69 runs (34 atoms, 3×3×3 k-mesh, spin-polarised): 9 to 68 s each on 16 vCPUs, summing to 40 min.", "HSE06 single point (34 atoms, 9 k-points, spin-polarised): 1.7 min on 16 vCPUs (Intel Xeon).", "HSE06 DFPT permittivity and Born charges with their ground state (34 atoms, 9 k-points, further k-points of its own for the field's response, spin-polarised): 9.0 min on 32 vCPUs (Intel Xeon).", "Together these used 20 vCPU-hours."]}}